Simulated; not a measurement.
{"formula": "YbNiAl2", "space_group": "Cmcm", "property": "Bader charges", "method": {"name": "r²SCAN, with Bader's analysis of the density", "program": "our DFT code", "known_error": "In our tests on over 100 crystals, our DFT code's and VASP's mean charges of an element differed by 0.01 e in the median, and by about 0.3 e at most, in perchlorates, where our DFT code's match a calculation with all the electrons."}, "notes": ["A Bader charge is not an oxidation state: in a salt it's usually smaller, and in an alloy it also counts how the atoms share the space.", "Our own script averages the atoms' charges, and gives any maximum of the density on a bond between two like atoms of a non-metal or metalloid to those atoms.", "Electrons between the atoms, as in an electride, count as an atom's unless the density has a maximum there.", "The values leave out spin–orbit coupling.", "The remaining notes are on the crystal's structure and ground state.", "r²SCAN binds trivalent Yb too weakly, by about 0.6 eV for each Yb atom beyond its usual error, and divalent YbCl₂ by 0.4, in our tests against measurement. It also puts Yb's filled 4f levels too high, which narrows the gap of a compound of divalent Yb or closes it."], "caution": "The crystal's structure or ground state is in some doubt; see the notes after the results.", "structure": {"cell": {"a": 4.012, "b": 10.07, "c": 6.962}, "sites": [["Yb", "4c", 0, 0.0556, 0.25], ["Ni", "4c", 0, 0.7817, 0.25], ["Al", "8f", 0, 0.3375, 0.0558]], "relaxed_in": "r²SCAN", "starting_structure": "a measured one from the Crystallography Open Database"}, "values": {"mean_charges_e": {"Yb": 1.34, "Ni": -3.01, "Al": 0.84}, "mean_basin_volumes_Å3": {"Yb": 16.4, "Ni": 26.3, "Al": 13.8}}, "ground_state": {"method": "r²SCAN", "program": "our DFT code", "energy_above_hull_meV_per_atom": 0, "magnetic_order": "antiferromagnetic", "kind_of_order_is_decided_in_this_method": false}, "notes_on_the_results": {"notes": ["The remaining notes are on the crystal's structure and ground state.", "The magnetic order is undecided, since the lowest states are too close to rank with confidence. DFT often gives a metal weak moments that the real one lacks, so this one's may not be real.", "Spin–orbit coupling takes the ground state's density of states at the Fermi level from 1.26 to 2.29 per eV per atom. So large a change may come from a sharp peak, and is then unreliable.", "Spin–orbit coupling takes the ground state's largest spin moment from 0.29 to 0.17 μB."]}, "run_times": {"this_property": ["Our DFT code, r²SCAN single point with Bader charges (16 atoms, 320 k-points, spin-polarised): 10 min on 16 vCPUs (AMD EPYC)."]}}